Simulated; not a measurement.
{"formula": "AgBiF5", "space_group": "C2/c", "property": "orbital make-up of the electronic states", "method": {"name": "r²SCAN, with Löwdin's projections of the states", "program": "our DFT code", "known_error": "In our tests on 61 crystals, our DFT code and VASP agreed within 0.05 eV on a centre and 1 point on a share nine times in ten, but another choice of orbitals often changes a share by 10 to 60% of itself, and typically moves a centre by 0.1 eV, or by 0.3 for an early metal's d and 0.7 for a metal's p."}, "notes": ["Our DFT code projects the states on free atoms' orbitals, made orthogonal by Löwdin's method, and our own script averages over energy, so counts and shares are approximate.", "A shell's centre is the mean energy of the middle 80% of its filled states, over all its element's atoms, and its marks are the means around their 10% and 90% points. Its count includes its share of the bonds, so a formally empty shell has one too.", "What a shell has below the lowest energy that is counted, as in the 2s bands of N, O and F, is left out, so its count can be short.", "Energies are from the valence-band top, and states are counted down to −12 eV, or −17 for Bi 6s. A shell may have gaps between its marks, so its centre is a mean and needn't be a level. Weight in a distant band can pull a mark far out, and the centre too.", "The shares of the highest filled and the lowest empty state are means over any states that are degenerate with them. Those within 0.3 eV can differ, since a flatter band nearby can outweigh that state.", "The rest of the states lies in shells that aren't named, such as most elements' outer s, or in no orbital, as between the atoms. Most metals' empty p shells aren't projected on, so their neighbours' counts and shares take in part of that weight.", "These states are calculated without spin–orbit coupling, which would split Bi 6p.", "The remaining notes are on the crystal's structure and ground state.", "r²SCAN can choose the wrong magnetic order, or give one to a crystal that really has none."], "caution": "The crystal's structure or ground state is in some doubt; see the notes after the results.", "values": {"filled_shells": {"Ag 4d": {"electrons_per_atom": 9.4, "centre_eV": -2.38, "lower_mark_eV": -4.6, "upper_mark_eV": -1.0}, "Bi 6s": {"electrons_per_atom": 1.8, "centre_eV": -7.84, "lower_mark_eV": -10.1, "upper_mark_eV": -0.9}, "Bi 6p": {"electrons_per_atom": 0.9, "centre_eV": -4.93, "lower_mark_eV": -6.2, "upper_mark_eV": -2.3}, "F 2p": {"electrons_per_atom": 5.6, "centre_eV": -3.54, "lower_mark_eV": -5.5, "upper_mark_eV": -1.8}}, "shares_within_0.3_eV_of_the_valence_band_top_percent": {"F 2p": 54, "Ag 4d": 26, "Bi 6s": 17, "Bi 6p": 1, "the rest": 2}, "shares_within_0.3_eV_of_the_conduction_band_bottom_percent": {"Ag 4d": 55, "F 2p": 34, "Bi 6s": 4, "Bi 6p": 2, "the rest": 5}, "shares_of_the_highest_filled_state_percent": {"F 2p": 54, "Ag 4d": 27, "Bi 6s": 16, "Bi 6p": 1, "the rest": 2}, "shares_of_the_lowest_empty_state_percent": {"Ag 4d": 65, "F 2p": 27, "Bi 6p": 3, "the rest": 6}}, "structure": {"cell": {"a": 9.547, "b": 6.978, "c": 8.515, "beta": 116.9}, "sites": [["Ag", "4e", 0, 0.468, 0.25], ["Bi", "4a", 0, 0, 0], ["F", "4e", 0, 0.1184, 0.25], ["F", "8f", 0.0183, 0.3073, 0.9545], ["F", "8f", 0.2421, 0.4655, 0.3611]], "relaxed_in": "r²SCAN", "starting_structure": "a calculated one from the Alexandria database"}, "ground_state": {"method": "r²SCAN", "program": "our DFT code", "energy_above_hull_meV_per_atom": 124, "magnetic_order": "antiferromagnetic"}, "notes_on_the_results": {"notes": ["The remaining notes are on the crystal's structure and ground state.", "Another structure of this formula, one from Alexandria in space group C2/c too but with its atoms arranged differently, lies 65 meV per atom below the crystal.", "Against the structure on which the magnetic orders were first compared, the lowest one's relaxation shifts atoms by up to 0.07 Å.", "Without a U, the gap in r²SCAN of a compound with moments on an open d shell can be several times too narrow."]}, "run_times": {"this_property": ["Our DFT code, r²SCAN single point with density of states (14 atoms, 6×6×6 k-mesh, 11×11×11 k-mesh for the density of states, spin-polarised): 3.4 min on 16 vCPUs (AMD EPYC)."]}}